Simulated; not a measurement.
{"formula": "LiGaH3", "space_group": "P2_1/c", "property": "relaxed structure and formation energy", "method": {"name": "r²SCAN", "program": "dft", "known_error": "On compounds other than oxides and halides in our tests, it missed measured formation enthalpies by 0.06 eV per atom and volumes by 1.6% on average. Its competing phases and elements may have used any of our builds. Put on one zero, their energies agreed within 0.13 meV per atom in nine of ten, but about one magnetic run in fifty ended in another state."}, "notes": ["The hull is built from a list of measured and predicted phases of these elements, in the same method. Most of those were relaxed by a learned potential and then loosely by DFT, which in a few left the potential's cell as it was.", "The formation energy leaves out zero-point energy, which matters with so much hydrogen.", "A label such as H1 counts that element's sites, in the structure's order.", "The formation energy is relative to bcc Li, α-Ga and H₂ molecules.", "Our list of phases has no other structure of this formula, so none was compared.", "The gap in r²SCAN is typically 20 to 30% too narrow, by our tests."], "values": {"formation_energy_eV_per_atom": -0.174, "energy_above_hull_meV_per_atom": 20, "cohesive_energy_eV_per_atom": 2.46, "band_gap_eV": 3.53, "gap_is_direct": false, "least_direct_gap_eV": 4.16, "density_g_per_cm3": 2.26, "volume_Å3_per_atom": 11.73, "magnetic_order": "none", "dimensions_of_bonding": 3, "is_polar": false, "nearest_neighbours_Å": {"Ga–H": 1.59, "Li–H": 1.89}, "neighbours": {"Li": "5 H at 1.89 to 2.10 Å [distorted LiH₅ square pyramid]", "Ga": "3 H (1 at 1.59, 1 at 1.62 and 1 at 1.63 Å) and 1 Ga at 2.41 Å [GaH₃, with angles of 97, 105 and 107°]", "H1": "1 Ga at 1.62 Å and 2 Li at 2.07 and 2.10 Å", "H2": "1 Ga at 1.63 Å and 2 Li at 1.97 and 2.03 Å", "H3": "1 Ga at 1.59 Å and 1 Li at 1.89 Å"}, "shortest_distances_of_other_pairs_Å": {"Li–Ga": 2.72, "Li–Li": 3.25}, "lowest_mixture_of_other_formulas": [{"formula": "H2", "share_of_atoms": 0.457}, {"formula": "LiH", "space_group": "Fm-3m", "share_of_atoms": 0.286, "formation_energy_eV_per_atom": -0.468, "structure_is_from": "the Materials Project"}, {"formula": "Li2Ga7", "space_group": "Cm", "share_of_atoms": 0.257, "formation_energy_eV_per_atom": -0.233, "structure_is_from": "the Materials Project"}], "energy_above_that_mixture_meV_per_atom": 20}, "structure": {"cell": {"a": 5.75, "b": 4.677, "c": 9.037, "beta": 105.1}, "sites": [["Li", "4e", 0.1566, 0.0696, 0.1733], ["Ga", "4e", 0.3316, 0.6228, 0.4163], ["H", "4e", 0.1315, 0.7293, 0.5009], ["H", "4e", 0.1536, 0.0688, 0.7838], ["H", "4e", 0.3996, 0.6092, 0.8281]], "relaxed_in": "r²SCAN", "before_relaxation": {"source": "a calculated one from the Alexandria database", "space_group": "P2_1/c", "cell": {"a": 5.703, "b": 4.643, "c": 8.96, "beta": 104.47}, "sites": [["Li", "4e", 0.1577, 0.0725, 0.1714], ["Ga", "4e", 0.3317, 0.6265, 0.4151], ["H", "4e", 0.1276, 0.7354, 0.5019], ["H", "4e", 0.1509, 0.0665, 0.7809], ["H", "4e", 0.4054, 0.6019, 0.8264]]}}, "notes_on_the_results": {"notes": ["DFT reaches this structure both by itself and after a learned potential has taken the relaxation's first steps. No distortion of lower symmetry was looked for, except any that an order of spins or orbitals brings, so the crystal may be unstable against one.", "Through its 5 H, Li shares edges with 1 Li and 1 Ga, and corners with 2 Li (Li–H–Li 120°) and 3 Ga. Through its 3 H, Ga shares an edge with 1 Li, and corners with 3 Li.", "No moments survive from a start with parallel spins.", "The band gap is indirect, from the zone-boundary point k = (0.5, 0, 0) to a point near k = (0, 0.43, 0). The least direct gap lies at a point near k = (0, 0.43, 0). Here k is in the reciprocal axes of the conventional cell."]}, "run_times": {"relaxation_and_ground_state": ["The learned potential PET-MAD, first guess at the structure, which DFT may not use (20 atoms): 11 s on 4 vCPUs (Intel Xeon).", "r²SCAN single point, 2 runs (20 atoms, 36 k-points, spin-polarised): 17 to 19 s each on 4 vCPUs (Intel Xeon).", "r²SCAN single point (20 atoms, 196 k-points): 8 s on 16 vCPUs (Intel Xeon).", "r²SCAN relaxation, 2 runs (20 atoms, 36 k-points): 6 s (4 steps) and 9 s (8 steps) on 16 vCPUs (Intel Xeon).", "r²SCAN single point with band energies (20 atoms, 40 k-points, bands at 114 k-points): 9 s on 16 vCPUs (Intel Xeon).", "r²SCAN single point with band energies (20 atoms, 40 k-points, bands at 16 k-points): 10 s on 4 vCPUs (Intel Xeon).", "Together these used 12 vCPU-minutes."]}}